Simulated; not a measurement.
{"formula": "Y2Zn5Ga3", "space_group": "P-4m2", "property": "relaxed structure and formation energy", "method": {"name": "r²SCAN", "program": "dft", "known_error": "On alloys and other crystals with few anions or none in our tests, it missed measured formation enthalpies by 0.05 eV per atom and volumes by 1.5% on average. Its competing phases and elements may have used any of our builds. Put on one zero, their energies agreed within 0.13 meV per atom in nine of ten, but about one magnetic run in fifty ended in another state."}, "notes": ["A learned potential took the relaxation's first steps, and DFT finished it. No distortion of lower symmetry was looked for, except any that an order of spins or orbitals brings, so the crystal may be unstable against one.", "The hull is built from a list of measured and predicted phases of these elements, in the same method. Most of those were relaxed by a learned potential and then loosely by DFT, which in a few left the potential's cell as it was.", "In our tests the cohesive energies of 22 transition metals missed by 0.4 eV per atom on average, and a compound carries its elements' errors in proportion.", "The states at the Fermi level are averaged over about 0.1 eV.", "A label such as Zn1 counts that element's sites, in the structure's order.", "The formation energy is relative to hcp Y (ferromagnetic in r²SCAN, unlike the real metal; the moments lower that metal by about 40 meV per Y atom), hcp Zn and α-Ga."], "structure": {"cell": {"a": 4.102, "c": 10.644}, "sites": [["Y", "2g", 0, 0.5, 0.2465], ["Zn", "1a", 0, 0, 0], ["Zn", "1b", 0.5, 0.5, 0], ["Zn", "1c", 0.5, 0.5, 0.5], ["Zn", "2g", 0, 0.5, 0.8686], ["Ga", "1d", 0, 0, 0.5], ["Ga", "2g", 0, 0.5, 0.6441]], "relaxed_in": "r²SCAN", "before_relaxation": {"source": "a calculated one from the Alexandria database", "space_group": "P-4m2", "cell": {"a": 4.16, "c": 10.673}, "sites": [["Y", "2g", 0, 0.5, 0.2504], ["Zn", "1a", 0, 0, 0], ["Zn", "1b", 0.5, 0.5, 0], ["Zn", "1c", 0.5, 0.5, 0.5], ["Zn", "2g", 0, 0.5, 0.8684], ["Ga", "1d", 0, 0, 0.5], ["Ga", "2g", 0, 0.5, 0.6431]]}}, "values": {"formation_energy_eV_per_atom": -0.454, "energy_above_hull_meV_per_atom": 42, "cohesive_energy_eV_per_atom": 2.87, "band_gap_eV": 0.0, "states_at_fermi_level_per_eV_per_atom": 0.32, "unenhanced_sommerfeld_coefficient_mJ_per_K2_per_mol_of_atoms": 0.75, "density_g_per_cm3": 6.62, "volume_Å3_per_atom": 17.91, "magnetic_order": "none", "dimensions_of_bonding": 3, "is_polar": false, "nearest_neighbours_Å": {"Zn–Ga": 2.39, "Zn–Zn": 2.48, "Ga–Ga": 2.56, "Y–Ga": 3.13}, "neighbours": {"Y": "6 Ga (4 at 3.13 and 2 at 3.39 Å) and 10 Zn (4 at 3.15, 4 at 3.33 and 2 at 3.39 Å)", "Zn1 and Zn2": "8 Zn (4 at 2.48 and 4 at 2.90 Å) and 4 Y at 3.33 Å [distorted cuboctahedron]", "Zn3": "8 Ga (4 at 2.56 and 4 at 2.90 Å) and 4 Y at 3.39 Å [distorted cuboctahedron]", "Zn4": "1 Ga at 2.39 Å, 4 Zn at 2.48 Å and 4 Y at 3.15 Å", "Ga1": "4 Ga at 2.56 Å, 4 Zn at 2.90 Å and 4 Y at 3.39 Å [distorted cuboctahedron]", "Ga2": "3 Zn (1 at 2.39 and 2 at 2.56 Å), 2 Ga at 2.56 Å and 4 Y at 3.13 Å"}, "lowest_mixture_of_other_formulas": [{"formula": "YZn2Ga2", "space_group": "I4/mmm", "share_of_atoms": 0.485, "formation_energy_eV_per_atom": -0.524, "structure_is_by_analogy": true}, {"formula": "Y3Zn4Ga4", "space_group": "Immm", "share_of_atoms": 0.291, "formation_energy_eV_per_atom": -0.614, "structure_is_by_analogy": true}, {"formula": "Y2Zn17", "space_group": "R-3m", "share_of_atoms": 0.224, "formation_energy_eV_per_atom": -0.283, "structure_is_from": "the Materials Project"}], "energy_above_that_mixture_meV_per_atom": 42}, "notes_on_the_results": {"notes": ["Another structure of this formula, one from Alexandria in space group Ibam, lies 36 meV per atom below the crystal. That structure has a formation energy of −0.490 eV per atom and 17.8 Å³ per atom, and is listed with 20 atoms in its primitive cell. On its own mesh of k-points, that structure's gap is zero in r²SCAN.", "No lower state came from starting with parallel or opposed spins."]}, "run_times": {"relaxation_and_ground_state": ["The learned potential PET-MAD, first guess at the structure, which DFT may not use (10 atoms): 10 s on 4 vCPUs (AMD EPYC).", "r²SCAN single point, 8 runs (10 atoms): from 12 s (196 k-points, light settings) to 31 s (196 k-points, spin-polarised, light settings) on 4 vCPUs, summing to 2.7 min.", "r²SCAN single point, 4 runs (20 atoms, spin-polarised, light settings): from 10 s (98 k-points) to 18 s (108 k-points) on 16 vCPUs (AMD EPYC), summing to 53 s.", "r²SCAN relaxation (10 atoms, 256 k-points, 6 steps): 12 s on 16 vCPUs (AMD EPYC).", "r²SCAN single point with band energies (10 atoms, 256 k-points, bands at 126 k-points): 11 s on 16 vCPUs (AMD EPYC).", "Together these used 32 vCPU-minutes."]}}